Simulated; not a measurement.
{"formula": "MgSbAsO6", "space_group": "P-31c", "property": "electric field gradients and quadrupole couplings", "method": {"name": "r²SCAN", "program": "dft", "known_error": "In our tests on 74 crystals, 83 quadrupole couplings of various elements lay typically 10% from the measured ones, and within 25% four times in five, though small ones can be far off."}, "notes": ["The gradients are for atoms at rest. Vzz is the tensor's principal value of largest size. A coupling is the size of eQVzz/h, for the isotope's tabulated quadrupole moment Q (Stone, IAEA, INDC(NDS)-0833, 2021).", "Spin–orbit coupling is left out, which can move the gradients at and beside Sb. In our tests it moved some heavy elements' by next to nothing, and Bi's in Bi₂Se₃ by over half.", "The remaining notes are on the crystal's structure and ground state.", "The gap in r²SCAN is typically 20 to 30% too narrow, by our tests."], "values": {"sites": {"Mg": {"Vzz_1e21_V_per_m2": -0.088, "asymmetry": 0.0, "isotope": "25Mg", "quadrupole_coupling_size_MHz": 0.426, "highest_NQR_line_MHz": 0.128}, "Sb": {"Vzz_1e21_V_per_m2": 6.8, "asymmetry": 0.0, "isotope": "121Sb", "quadrupole_coupling_size_MHz": 89.3, "highest_NQR_line_MHz": 26.8}, "As": {"Vzz_1e21_V_per_m2": 1.79, "asymmetry": 0.0, "Vzz_axis": "along c", "isotope": "75As", "quadrupole_coupling_size_MHz": 13.5, "highest_NQR_line_MHz": 6.73}, "O": {"Vzz_1e21_V_per_m2": -11.9, "asymmetry": 0.61, "isotope": "17O", "quadrupole_coupling_size_MHz": 7.38, "highest_NQR_line_MHz": 2.08}}}, "structure": {"cell": {"a": 4.981, "c": 9.041}, "sites": [["Mg", "2b", 0, 0, 0], ["Sb", "2c", "1/3", "2/3", 0.25], ["As", "2d", "2/3", "1/3", 0.25], ["O", "12i", 0.0216, 0.3677, 0.6354]], "relaxed_in": "r²SCAN", "starting_structure": "a calculated one from the Alexandria database"}, "ground_state": {"method": "r²SCAN", "program": "dft", "energy_above_hull_meV_per_atom": 51, "magnetic_order": "none"}, "notes_on_the_results": {"notes": ["By Löwdin's projections, As's p orbital along the axis of Vzz holds 0.66 electrons, and the two across it 0.67 each on average. These counts move charge from anions to cations, so they compare only between sites with like neighbours, and to about 0.03 electron. In our tests an imbalance of under 0.2 electron followed the gradient poorly."]}, "run_times": {"this_property": ["r²SCAN single point with electric field gradients (18 atoms, 256 k-points): 12 s on 4 vCPUs (AMD EPYC).", "r²SCAN single point (18 atoms, 256 k-points): 12 s on 4 vCPUs (AMD EPYC).", "Together these used 96 vCPU-seconds."]}}